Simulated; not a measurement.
{"formula": "Ca3AsCl3", "space_group": "Pm-3m", "property": "infrared spectrum", "method": {"name": "r²SCAN+rVV10, from the harmonic vibrations at Γ and the Born charges, with the response to a field in r²SCAN", "program": "dft", "known_error": "In our tests of r²SCAN on 200 measured infrared and Raman lines of 41 crystals, half of the frequencies were within 1.6% and nine in ten within 7%, soft ones worst, but no intensity was compared with a measurement."}, "notes": ["Only a few kinds of bond are examined in naming a mode's motion, so it may also stretch others.", "The lines are at their harmonic, transverse frequencies. Stability away from Γ wasn't calculated. Intensities are areas, averaged over directions and for a mole of the formula as it's written. A relative one has the largest as 100, and is null where symmetry forbids the line. Only the main shares of the kinetic energy are given.", "The remaining notes are on the crystal's structure and ground state.", "The gap in r²SCAN+rVV10 is typically 20 to 30% too narrow, by our tests."], "structure": {"cell": {"a": 5.716}, "sites": [["Ca", "3c", 0, 0.5, 0.5], ["As", "1b", 0.5, 0.5, 0.5], ["Cl", "3d", 0.5, 0, 0]], "relaxed_in": "r²SCAN+rVV10", "starting_structure": "a calculated one from the Materials Project"}, "values": {"infrared_active_lines": 4, "strongest_line_cm-1": 186, "its_intensity_km_per_mol": 1226, "total_intensity_km_per_mol": 2068, "highest_polar_longitudinal_frequency_cm-1": 304, "lines": [{"frequency_cm-1": 74, "symmetry": "T1u", "relative_intensity": 2, "raman_active": false, "kinetic_energy": "Cl 85%"}, {"frequency_cm-1": 91, "symmetry": "T2u", "relative_intensity": null, "raman_active": false, "kinetic_energy": "Ca 67%, Cl 33%"}, {"frequency_cm-1": 138, "symmetry": "T1u", "relative_intensity": 12, "raman_active": false, "kinetic_energy": "Ca 52%, As 36%"}, {"frequency_cm-1": 184, "symmetry": "T2u", "relative_intensity": null, "raman_active": false, "kinetic_energy": "Cl 67%, Ca 33%", "motion": "stretches Ca–Cl"}, {"frequency_cm-1": 186, "symmetry": "T1u", "relative_intensity": 100, "raman_active": false, "kinetic_energy": "Cl 68%, Ca 32%", "motion": "stretches Ca–Cl"}, {"frequency_cm-1": 249, "symmetry": "T1u", "relative_intensity": 55, "raman_active": false, "kinetic_energy": "Ca 71%, As 28%", "motion": "stretches Ca–As"}]}, "ground_state": {"method": "r²SCAN+rVV10", "program": "dft", "energy_above_hull_meV_per_atom": 0, "magnetic_order": "none"}, "notes_on_the_results": {"notes": ["By symmetry, the optical modes are 4T1u, seen in infrared spectra alone; and 2T2u, seen in neither.", "The Born charges, as means over directions and each element's atoms, are 2.30 for Ca, −2.73 for As and −1.39 for Cl. A line's dipole needn't follow from the mean Born charges, since their principal values run from 2.01 to 2.89 for Ca and from −1.83 to −0.52 for Cl. A flat surface's strongest phonon polariton, at which the permittivity is −1, lies at 291 cm⁻¹, and most of its motion is that of lines of higher frequency than the one at 186 cm⁻¹."]}, "run_times": {"this_property": ["r²SCAN+rVV10 finite-difference Γ-point phonons with their ground state (7 atoms, 5×5×5 k-mesh): 16 s on 16 vCPUs (AMD EPYC).", "r²SCAN DFPT permittivity and Born charges with their ground state (7 atoms, 5×5×5 k-mesh, further k-points of its own for the field's response): 20 s on 4 vCPUs (AMD EPYC).", "Together these used 5.6 vCPU-minutes."]}}